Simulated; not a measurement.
{"formula": "BeSnN2", "space_group": "Pna2_1", "property": "electronic permittivity and Born charges", "method": {"name": "HSE06 perturbation theory, with the ions held, on the structure from r²SCAN", "program": "dft", "known_error": "In our tests of HSE06 on 19 crystals without moments, the electronic permittivity was typically 2% from the measured one, and at worst 35% too low."}, "notes": ["Those differ slightly, which adds to the error of any difference between the runs, and can by itself fail a check.", "The indices and the reflectance, at normal incidence, hold well below the gap and above the vibrations, and the polarisability is by Clausius and Mossotti's relation. A single permittivity is a mean over directions, and the single index and the reflectance follow from the mean electronic permittivity. The principal indices are listed lowest first, and the birefringence is their spread.", "Tensors have x along a and y in the plane of a and b, and a Born tensor is that of the atom at its site's listed position, with a row for each direction of the field. An element's sites are numbered in the structure's order.", "The structure's stability wasn't tested in HSE06.", "The values leave out spin–orbit coupling.", "The remaining notes are on the crystal's structure and ground state.", "The gap in r²SCAN is typically 20 to 30% too narrow, by our tests."], "caution": "Some of these results are doubtful; see the notes after them.", "values": {"electronic_permittivity": 5.74, "refractive_index": 2.4, "principal_refractive_indices": [2.371, 2.384, 2.432], "birefringence": 0.06, "reflectance_below_the_gap": 0.169, "electronic_polarisability_Å3_per_formula_unit": 6.4, "electronic_permittivity_tensor": [[5.62, 0, 0], [0, 5.68, 0], [0, 0, 5.91]], "born_charges_e": [{"site": "Be", "mean": 1.79, "tensor": [[1.77, 0.26, -0.14], [-0.22, 1.81, -0.34], [0.16, 0.31, 1.8]]}, {"site": "Sn", "mean": 3.41, "tensor": [[3.39, -0.44, 0.02], [0.13, 3.19, 0.33], [-0.23, -0.33, 3.64]]}, {"site": "N1", "mean": -2.59, "tensor": [[-2.55, -0.02, -0.08], [0.15, -2.51, -0.11], [-0.13, -0.15, -2.72]]}, {"site": "N2", "mean": -2.61, "tensor": [[-2.61, 0.18, -0.04], [-0.01, -2.49, -0.05], [-0.06, -0.05, -2.73]]}]}, "structure": {"cell": {"a": 5.502, "b": 6.236, "c": 5.101}, "sites": [["Be", "4a", 0.0747, 0.1244, 0], ["Sn", "4a", 0.1036, 0.6223, 0.0032], ["N", "4a", 0.0527, 0.1014, 0.6532], ["N", "4a", 0.1032, 0.6472, 0.5959]], "relaxed_in": "r²SCAN", "starting_structure": "a guess, made by putting other elements into another crystal's structure, and relaxing or resizing it with learned potentials"}, "ground_state": {"method": "r²SCAN", "program": "dft", "energy_above_hull_meV_per_atom": 57, "magnetic_order": "none"}, "notes_on_the_results": {"notes": ["The field's k-mesh was a little too coarse. So HSE06's response is corrected by two thirds of the change that r²SCAN shows from that mesh to a converged one, since HSE06's electronic permittivity changed by about that share in our tests. Uncorrected, the mean electronic permittivity is 5.67."]}, "run_times": {"this_property": ["HSE06 single point (16 atoms, 36 k-points): 20 s on 16 vCPUs (AMD EPYC).", "HSE06 DFPT permittivity and Born charges with their ground state (16 atoms, 36 k-points): 11 min on 16 vCPUs (AMD EPYC).", "r²SCAN DFPT permittivity and Born charges with their ground state (16 atoms, 36 k-points): 35 s on 16 vCPUs (AMD EPYC).", "r²SCAN DFPT permittivity and Born charges with their ground state (16 atoms, 96 k-points, further k-points of its own for the field's response): 27 s on 16 vCPUs (AMD EPYC).", "Together these used 3.4 vCPU-hours."]}}